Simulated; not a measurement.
{"formula": "C7H5ONS", "space_group": "P2_1", "property": "effective masses", "method": {"name": "r²SCAN+rVV10 without spin–orbit coupling or phonons, as the bare bands' conductivity masses, averaged over each edge's carriers at 300 K", "program": "The DFT code and BoltzTraP2 26.3.1"}, "notes": ["A carrier's mass is the harmonic mean over directions.", "The distance to the next band is the least at one k-point, among the states within 0.1 eV of the edge.", "Coordinates of k are in the reciprocal axes of the conventional cell.", "The remaining notes are on the crystal's structure and ground state.", "In a crystal of molecules, the gap in r²SCAN+rVV10 was typically 35 to 45% narrower than by G₀W₀ in our tests."], "values": {"electron_mass_mₑ": 5.3, "electron_masses_by_direction_mₑ": {"at 3° from a": 3.4, "along b": 7.1, "at 3° from the normal to the ab plane": 7.8}, "electron_density_of_states_mass_mₑ": 4.8, "effective_density_of_conduction_states_at_300_K_per_cm3": 2.6e+20, "conduction_bottom_at": "Γ", "distance_to_the_next_conduction_band_eV": 0.0, "hole_mass_mₑ": 6.6, "hole_masses_by_direction_mₑ": {"along a": 3.0, "normal to the ab plane": 9.8, "along b": 45}, "hole_density_of_states_mass_mₑ": 11, "effective_density_of_valence_states_at_300_K_per_cm3": 8.8e+20, "valence_top_at": "zone-boundary point k = (0.5, 0, −0.5)", "distance_to_the_next_valence_band_eV": 0.0}, "structure": {"cell": {"a": 4.307, "b": 8.89, "c": 8.272, "beta": 92.06}, "sites": [["C", "2a", 0.0525, 0, 0.1856], ["C", "2a", 0.0716, 0.7346, 0.6832], ["C", "2a", 0.0767, 0.1555, 0.198], ["C", "2a", 0.1173, 0.4136, 0.7114], ["C", "2a", 0.2431, 0.6492, 0.5769], ["C", "2a", 0.2666, 0.493, 0.5909], ["C", "2a", 0.356, 0.0771, 0.991], ["H", "2a", 0.0575, 0.8558, 0.6742], ["H", "2a", 0.1345, 0.2926, 0.7234], ["H", "2a", 0.3626, 0.7047, 0.4806], ["H", "2a", 0.3488, 0.3048, 0.0597], ["H", "2a", 0.4048, 0.4324, 0.5056], ["O", "2a", 0.2243, 0.9529, 0.0577], ["N", "2a", 0.2674, 0.1984, 0.075], ["S", "2a", 0.4178, 0.5648, 0.1657]], "relaxed_in": "r²SCAN+rVV10", "starting_structure": "a measured one from the Crystallography Open Database"}, "ground_state": {"method": "r²SCAN+rVV10", "program": "dft", "energy_above_hull_meV_per_atom": 226, "magnetic_order": "none"}, "notes_on_the_results": {"on_the_method": {"known_error": "We have no test on crystals of molecules or on bands as narrow as its electrons' and holes', whose masses depend strongly on the functional, and whose real carriers often hop as small polarons."}}, "run_times": {"this_property": ["r²SCAN+rVV10 single point with band energies, 5 runs (30 atoms, 45 k-points): from 10 s (bands at 48 k-points) to 27 s (bands at 320 k-points) on 16 vCPUs, summing to 1.7 min.", "BoltzTraP2, band interpolation and Boltzmann transport (30 atoms, 5 bands, 359 irreducible k-points): 5 s on 4 vCPUs (AMD EPYC).", "Together these used 28 vCPU-minutes."]}}